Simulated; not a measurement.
{"formula": "Nb5Si3", "space_group": "I4/mcm", "property": "a calculation that gave no result", "of": {"calculation": "the Boltzmann equation for a metal", "settings": {"spin-orbit": false, "functional": "r2SCAN"}}, "method": {"name": "An attempt at harmonic phonons and their coupling to the electrons by linear response in r²SCAN, without spin–orbit coupling, and then at the Boltzmann equation", "program": "dft"}, "notes": ["The remaining notes are on the crystal's structure and ground state.", "A real form can lie above another if it is made at high pressure or temperature. DFT can also misrank two forms, as r²SCAN puts rutile above anatase, and hcp Co above bcc."], "caution": "The crystal's structure or ground state is in some doubt; see the notes after the results.", "structure": {"cell": {"a": 10.05, "c": 5.063}, "sites": [["Nb", "4b", 0, 0.5, 0.25], ["Nb", "16k", 0.0761, 0.219, 0], ["Si", "4a", 0, 0, 0.25], ["Si", "8h", 0.1645, 0.6645, 0]], "relaxed_in": "r²SCAN", "starting_structure": "a measured one from the Crystallography Open Database"}, "ground_state": {"method": "r²SCAN", "program": "dft", "energy_above_hull_meV_per_atom": 44, "magnetic_order": "none"}, "notes_on_the_results": {"notes": ["It was stopped before it finished.", "The remaining notes are on the crystal's structure and ground state.", "The crystal lies 44 meV per atom above another structure of this formula, a measured one (COD 1528784) in space group I4/mcm too but with its atoms arranged differently."]}, "run_times": {"this_calculation": ["r²SCAN single point, 2 runs (16 atoms): 10 s (45 k-points) and 32 s (360 k-points) on 4 vCPUs (AMD EPYC).", "r²SCAN relaxation (16 atoms, 160 k-points, 3 steps): 8 s on 16 vCPUs (AMD EPYC).", "r²SCAN DFPT electron–phonon coupling with its ground state, Boltzmann resistivity and Eliashberg equations, unfinished (16 atoms, 6×6×6 k-mesh, 3×3×3 q-mesh): 20 h on 60 vCPUs (Intel Xeon).", "Together these used 1200 vCPU-hours."]}}